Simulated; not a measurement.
{"formula": "Sc4Hf3Zr", "space_group": "C2/m", "property": "Bader charges", "method": {"name": "r²SCAN, with Bader's analysis of the density", "program": "our DFT code", "known_error": "In our tests on over 100 crystals, our DFT code's and VASP's mean charges of an element differed by 0.01 e in the median, and by about 0.3 e at most, in perchlorates, where our DFT code's match a calculation with all the electrons."}, "notes": ["Sites are numbered by element in the order of the structure's list, and are given only where an element's atoms differ by 0.05 e or more.", "A Bader charge is not an oxidation state: in a salt it's usually smaller, and in an alloy it also counts how the atoms share the space.", "Our own script averages the atoms' charges, and gives any maximum of the density on a bond between two like atoms of a non-metal or metalloid to those atoms.", "Electrons between the atoms, as in an electride, count as an atom's unless the density has a maximum there.", "The values leave out spin–orbit coupling."], "caution": "The crystal's structure or ground state is in some doubt; see the notes after the results.", "values": {"mean_charges_e": {"Sc": 1.04, "Hf": -1.15, "Zr": -0.55}, "charges_of_unlike_sites_e": {"Hf1": -1.27, "Hf2": -1.08}, "mean_basin_volumes_Å3": {"Sc": 14.9, "Hf": 32.5, "Zr": 28.5}, "electrons_outside_the_atoms_per_formula_unit": 0.15}, "structure": {"cell": {"a": 21.473, "b": 3.223, "c": 5.595, "beta": 105.06}, "sites": [["Sc", "4i", 0.1258, 0, 0.7934], ["Sc", "4i", 0.375, 0, 0.7085], ["Hf", "2a", 0, 0, 0], ["Hf", "4i", 0.2494, 0, 0.2441], ["Zr", "2d", 0, 0.5, 0.5]], "relaxed_in": "r²SCAN", "starting_structure": "a calculated one from the Alexandria database"}, "ground_state": {"method": "r²SCAN", "program": "our DFT code", "energy_above_hull_meV_per_atom": 74, "magnetic_order": "ferromagnetic", "kind_of_order_is_decided_in_this_method": false}, "notes_on_the_results": {"notes": ["The density has maxima away from the nuclei, whose 0.15 electrons per formula unit belong to no atom.", "The remaining notes are on the crystal's structure and ground state.", "The magnetic order is undecided, since the lowest states are too close to rank with confidence. DFT often gives a metal weak moments that the real one lacks, so this one's may not be real."]}, "run_times": {"this_property": ["Our DFT code, r²SCAN single point with Bader charges (8 atoms, 512 k-points, spin-polarised): 64 s on 16 vCPUs (AMD EPYC)."]}}